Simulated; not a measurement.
{"formula": "Rb3Mn2Br5Cl2", "space_group": "I4/mmm", "property": "refractive index and optical absorption", "method": {"name": "r²SCAN+U+rVV10 by independent particles, moved to HSE06's gap, without excitons, local fields, phonons or spin–orbit coupling", "program": "dft", "known_error": "We have no test on magnets, and in our tests on 54 other crystals with direct gaps over 1.2 eV, it missed the refractive index measured below the gap by 3% on average."}, "notes": ["In a magnet one shift for all transitions is crude, and those within an ion's own shell, which colour many such crystals, are missing.", "The onsets share the error of HSE06's gap. We have no test on such salts of divalent manganese, and in our tests on ten ionic halides without moments, to which it gave 4 to 6 eV, HSE06 was 1.1 to 2.6 eV narrower than the measured band gap.", "The remaining notes are on the crystal's structure and ground state.", "In our tests on five chlorides and bromides, the gap in r²SCAN with a U was up to 1.5 eV too narrow.", "r²SCAN+U+rVV10 can choose the wrong magnetic order, or give one to a crystal that really has none."], "caution": "The crystal's structure or ground state is in some doubt; see the notes after the results.", "values": {"refractive_index_at_long_wavelengths": 1.77, "electronic_permittivity": 3.12, "refractive_index_at_589_nm": 1.8, "refractive_index_at_589_nm_by_polarisation": {"across c": 1.81, "along c": 1.79}, "birefringence_at_long_wavelengths": 0.018, "birefringence_at_589_nm": 0.021, "abbe_number": 30, "onset_of_direct_absorption_at_1_per_μm_eV": 4.91, "onset_above_band_gap_eV": 0.29, "onset_of_direct_absorption_at_10_per_μm_eV": 5.14, "direct_absorption_at_589_nm_per_μm": 0, "efficiency_of_an_ideal_solar_cell_0.5_μm_thick_by_direct_absorption_percent": 0.0}, "structure": {"cell": {"a": 5.329, "c": 26.548}, "sites": [["Rb", "2a", 0, 0, 0], ["Rb", "4e", 0, 0, 0.1835], ["Mn", "4e", 0, 0, 0.3968], ["Br", "2b", 0, 0, 0.5], ["Br", "8g", 0, 0.5, 0.0976], ["Cl", "4e", 0, 0, 0.3041]], "relaxed_in": "r²SCAN+U+rVV10 (U = 1.7 eV on Mn)", "starting_structure": "a calculated one from the Alexandria database"}, "ground_state": {"method": "r²SCAN+U+rVV10", "program": "dft", "energy_above_hull_meV_per_atom": 36, "magnetic_order": "antiferromagnetic"}, "notes_on_the_results": {"notes": ["Every transition is moved up by 0.63 eV, which makes the least direct gap 4.80 eV, as in HSE06. The band gap in HSE06 is 4.62 eV, and without phonons nothing is absorbed between the two.", "The transition across r²SCAN+U+rVV10's least direct gap is forbidden or nearly so: its Kane energy 2|p|²/m is under 0.01 eV. The first transition at that point whose mean Kane energy is 1 eV or more lies 0.36 eV higher.", "The polarisations' onsets lie close together: their spread, from where one reaches 1 per μm to where all do, is 0.02 eV.", "Up to 12 eV, the mean ε₂, smoothed by 0.1 eV, has peaks of 2.8 at 5.7 eV and 3.7 at 9.8 eV.", "The remaining notes are on the crystal's structure and ground state.", "In rougher runs, whose k-points may differ, another magnetic order lies only 1.6 meV per Mn above the one that is given, and has a gap in r²SCAN+U+rVV10 that is about 0.3 eV narrower."]}, "run_times": {"this_property": ["HSE06 single point with band energies (24 atoms, 15 k-points, bands at 7 k-points, spin-polarised): 55 s on 32 vCPUs (Intel Xeon).", "r²SCAN+U+rVV10 single point with independent-particle optics (24 atoms, 75 k-points, 257 bands, k·p interpolation between the k-points, spin-polarised): 1.7 min on 16 vCPUs (AMD EPYC).", "r²SCAN+U+rVV10 single point with independent-particle optics (24 atoms, 75 k-points, 1 k-point for the optics, 82 empty bands, spin-polarised): 58 s on 16 vCPUs (Intel Xeon).", "Together these used 71 vCPU-minutes."]}}